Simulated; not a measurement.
{"formula": "Cu6Zn5Al", "space_group": "Cmmm", "property": "relaxed structure and formation energy", "method": {"name": "r²SCAN", "program": "dft", "known_error": "On alloys and other crystals with few anions or none in our tests, it missed measured formation enthalpies by 0.05 eV per atom and volumes by 1.5% on average. Its competing phases and elements may have used any of our builds. Put on one zero, their energies agreed within 0.13 meV per atom in nine of ten, but about one magnetic run in fifty ended in another state."}, "notes": ["A learned potential took the relaxation's first steps, and DFT finished it. No distortion of lower symmetry was looked for, except any that an order of spins or orbitals brings, so the crystal may be unstable against one.", "The hull is built from a list of measured and predicted phases of these elements, in the same method. Most of those were relaxed by a learned potential and then loosely by DFT, which in a few left the potential's cell as it was.", "In our tests the cohesive energies of 22 transition metals missed by 0.4 eV per atom on average, and a compound carries its elements' errors in proportion.", "The states at the Fermi level are averaged over about 0.1 eV.", "A label such as Cu1 counts that element's sites, in the structure's order.", "The formation energy is relative to fcc Cu, hcp Zn and fcc Al.", "Our list of phases has no other structure of this formula, so none was compared."], "values": {"formation_energy_eV_per_atom": -0.137, "energy_above_hull_meV_per_atom": 14, "cohesive_energy_eV_per_atom": 3.0, "band_gap_eV": 0.0, "states_at_fermi_level_per_eV_per_atom": 0.22, "unenhanced_sommerfeld_coefficient_mJ_per_K2_per_mol_of_atoms": 0.51, "density_g_per_cm3": 8.14, "volume_Å3_per_atom": 12.5, "magnetic_order": "none", "dimensions_of_bonding": 3, "is_polar": false, "nearest_neighbours_Å": {"Cu–Al": 2.53, "Cu–Zn": 2.53}, "neighbours": {"Cu1": "6 Zn at 2.53 Å, 2 Al at 2.53 Å and 6 Cu (1 at 2.90, 1 at 2.91 and 4 at 2.93 Å)", "Cu2": "7 Zn at 2.53 Å, 1 Al at 2.53 Å and 6 Cu (1 at 2.90, 1 at 2.91 and 4 at 2.93 Å)", "Zn1": "8 Cu at 2.53 Å, 2 Al at 2.90 Å and 4 Zn at 2.94 Å", "Zn2": "8 Cu at 2.53 Å and 6 Zn (2 at 2.90, 2 at 2.93 and 2 at 2.94 Å)", "Zn3": "8 Cu at 2.53 Å, 4 Zn (2 at 2.90 and 2 at 2.93 Å) and 2 Al at 2.93 Å", "Al": "8 Cu at 2.53 Å and 6 Zn (2 at 2.90 and 4 at 2.93 Å)"}, "lowest_mixture_of_other_formulas": [{"formula": "Cu5Zn8", "space_group": "I-43m", "share_of_atoms": 0.677, "formation_energy_eV_per_atom": -0.126, "structure_is_from": "the Materials Project"}, {"formula": "Cu3Al", "space_group": "Pmmn", "share_of_atoms": 0.278, "formation_energy_eV_per_atom": -0.199, "structure_is_from": "the Materials Project"}, {"formula": "Cu9Al4", "space_group": "P-43m", "share_of_atoms": 0.045, "formation_energy_eV_per_atom": -0.23, "structure_is_from": "the Materials Project"}], "energy_above_that_mixture_meV_per_atom": 14}, "structure": {"cell": {"a": 4.15, "b": 12.443, "c": 5.81}, "sites": [["Cu", "4k", 0, 0, 0.25], ["Cu", "8n", 0, 0.3333, 0.2501], ["Zn", "2b", 0.5, 0, 0], ["Zn", "4i", 0, 0.1669, 0], ["Zn", "4j", 0, 0.1667, 0.5], ["Al", "2c", 0.5, 0, 0.5]], "relaxed_in": "r²SCAN", "before_relaxation": {"source": "a calculated one from the Alexandria database", "space_group": "Cmmm", "cell": {"a": 4.212, "b": 12.665, "c": 5.881}, "sites": [["Cu", "4k", 0, 0, 0.2518], ["Cu", "8n", 0, 0.3345, 0.2507], ["Zn", "2b", 0.5, 0, 0], ["Zn", "4i", 0, 0.1674, 0], ["Zn", "4j", 0, 0.1676, 0.5], ["Al", "2c", 0.5, 0, 0.5]]}}, "notes_on_the_results": {"notes": ["The relaxed crystal is itself among the listed phases, one from Alexandria.", "No lower state came from starting with parallel spins."]}, "run_times": {"relaxation_and_ground_state": ["The learned potential PET-MAD, first guess at the structure, which DFT may not use (12 atoms): 10 s on 4 vCPUs (AMD EPYC).", "r²SCAN single point, 5 runs (12 atoms): from 9 s (72 k-points, spin-polarised) to 26 s (576 k-points) on 4 vCPUs (AMD EPYC), summing to 82 s.", "r²SCAN relaxation (12 atoms, 270 k-points, 4 steps): 11 s on 16 vCPUs (AMD EPYC).", "r²SCAN single point with band energies (12 atoms, 320 k-points, bands at 244 k-points): 14 s on 16 vCPUs (AMD EPYC).", "Together these used 13 vCPU-minutes."]}}